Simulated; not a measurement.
{"formula": "Lu5Au2Te2", "space_group": "Cmce", "property": "Mössbauer parameters", "of": {"nucleus": "197Au"}, "method": {"name": "r²SCAN+rVV10", "program": "dft", "known_error": "Those of linear gold(I) were 11 to 38% too small, and those of square-planar gold(III) up to 1.9 mm/s off, most of all where the measured one is near zero."}, "notes": ["Spin–orbit coupling is left out, which can move the gradients at and beside Lu, Au and Te. In our tests it moved some heavy elements' by next to nothing, and Bi's in Bi₂Se₃ by over half.", "The line was fitted to shifts from −1.47 to +2.45 mm/s, so one outside that range may be further off."], "structure": {"cell": {"a": 15.061, "b": 7.745, "c": 7.729}, "sites": [["Lu", "4a", 0, 0, 0], ["Lu", "16g", 0.1215, 0.1614, 0.3399], ["Au", "8f", 0, 0.1373, 0.6352], ["Te", "8d", 0.208, 0, 0]], "relaxed_in": "r²SCAN+rVV10", "starting_structure": "a measured one from the Crystallography Open Database"}, "values": {"sites": {"Au": {"isomer_shift_mm_per_s": null, "quadrupole_splitting_mm_per_s": 1.73, "Vzz_1e21_V_per_m2": 16.3, "asymmetry": 0.08, "Vzz_axis": "towards a neighbouring Au"}}}, "ground_state": {"method": "r²SCAN+rVV10", "program": "dft", "energy_above_hull_meV_per_atom": 0, "magnetic_order": "none"}, "notes_on_the_results": {"notes": ["The parameters are for atoms at rest. Velocities are for the γ ray of 77.3 keV. The splitting has the sign of eQVzz, for the ground level's tabulated quadrupole moment Q of +547 mb (Stone, IAEA, INDC(NDS)-0833, 2021).", "At Au the isomer shift comes out as +6.44 mm/s.", "By Löwdin's projections in the DFT code, Au's d orbitals hold 9.43 electrons, and dxy + dx²−y² − (dxz + dyz)/2 − dz² is 0.00, with z along the axis of Vzz. These counts move charge from anions to cations, so they compare only between sites with like neighbours, and to about 0.03 electron. A positive imbalance makes Vzz more positive, but uneven p orbitals, which aren't counted, often outweigh it.", "The isomer shift is against a source in Pt, from the density at the nucleus by a straight line that is fitted to the measured shifts of 12 sites. It misses those by nearly a fifth of their range, so the shift isn't given as a value."]}, "run_times": {"this_property": ["r²SCAN+rVV10 single point with electric field gradients (18 atoms, 432 k-points): 52 s on 16 vCPUs (Intel Xeon).", "r²SCAN+rVV10 single point with electric field gradients on a coarser k-mesh as a check (18 atoms, 200 k-points): 3.1 min on 4 vCPUs (Intel Xeon).", "r²SCAN+rVV10 single point (18 atoms, 200 k-points): 40 s on 16 vCPUs (AMD EPYC).", "Together these used 37 vCPU-minutes."]}}